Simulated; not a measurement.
{"formula": "LaAg10Al2", "space_group": "Fmmm", "property": "relaxed structure and formation energy", "method": {"name": "r²SCAN", "program": "dft", "known_error": "On alloys and other crystals with few anions or none in our tests, it missed measured formation enthalpies by 0.05 eV per atom and volumes by 1.5% on average. Its competing phases and elements may have used any of our builds. Put on one zero, their energies agreed within 0.13 meV per atom in nine of ten, but about one magnetic run in fifty ended in another state."}, "notes": ["A learned potential took the relaxation's first steps, and DFT finished it. No distortion of lower symmetry was looked for, except any that an order of spins or orbitals brings, so the crystal may be unstable against one.", "The hull is built from a list of measured and predicted phases of these elements, in the same method. Most of those were relaxed by a learned potential and then loosely by DFT, which in a few left the potential's cell as it was.", "In our tests the cohesive energies of 22 transition metals missed by 0.4 eV per atom on average, and a compound carries its elements' errors in proportion.", "The states at the Fermi level are averaged over about 0.1 eV.", "A label such as Ag1 counts that element's sites, in the structure's order.", "The formation energy is relative to double hcp La, fcc Ag and fcc Al.", "Our list of phases has no other structure of this formula, so none was compared."], "values": {"formation_energy_eV_per_atom": -0.132, "energy_above_hull_meV_per_atom": 34, "cohesive_energy_eV_per_atom": 3.19, "band_gap_eV": 0.0, "states_at_fermi_level_per_eV_per_atom": 0.41, "unenhanced_sommerfeld_coefficient_mJ_per_K2_per_mol_of_atoms": 0.97, "density_g_per_cm3": 8.71, "volume_Å3_per_atom": 18.65, "magnetic_order": "none", "dimensions_of_bonding": 3, "is_polar": false, "nearest_neighbours_Å": {"Ag–Ag": 2.7, "Ag–Al": 2.7, "La–Ag": 3.31}, "neighbours": {"La": "16 Ag (4 at 3.31, 8 at 3.41 and 4 at 3.60 Å) and 4 Al at 3.62 Å", "Ag1": "10 Ag (2 at 2.70, 4 at 2.78 and 4 at 2.94 Å) and 2 La at 3.60 Å [icosahedron]", "Ag2": "2 Al at 2.70 Å, 8 Ag at 2.78 to 3.09 Å and 2 La at 3.41 Å [distorted icosahedron]", "Ag3": "2 Al at 2.83 Å, 11 Ag at 2.85 to 3.42 Å and 1 La at 3.31 Å", "Al": "8 Ag (4 at 2.70 and 4 at 2.83 Å), 2 Al at 2.70 Å and 2 La at 3.62 Å [icosahedron]"}, "lowest_mixture_of_other_formulas": [{"formula": "Ag", "share_of_atoms": 0.538}, {"formula": "LaAg3Al2", "space_group": "Cmmm", "share_of_atoms": 0.462, "formation_energy_eV_per_atom": -0.359, "structure_is_from": "the Materials Project"}], "energy_above_that_mixture_meV_per_atom": 34}, "structure": {"cell": {"a": 5.406, "b": 13.357, "c": 13.434}, "sites": [["La", "4a", 0, 0, 0], ["Ag", "8e", 0.25, 0.25, 0], ["Ag", "16m", 0, 0.1071, 0.3876], ["Ag", "16m", 0, 0.1714, 0.1781], ["Al", "8d", 0.25, 0, 0.25]], "relaxed_in": "r²SCAN", "before_relaxation": {"source": "a calculated one from the Alexandria database", "space_group": "Fmmm", "cell": {"a": 5.442, "b": 13.486, "c": 13.595}, "sites": [["La", "4a", 0, 0, 0], ["Ag", "8e", 0.25, 0.25, 0], ["Ag", "16m", 0, 0.1063, 0.3879], ["Ag", "16m", 0, 0.1703, 0.1782], ["Al", "8d", 0.25, 0, 0.25]]}}, "notes_on_the_results": {"notes": ["The relaxed crystal is itself among the listed phases, one from Alexandria.", "No lower state came from starting with parallel spins."]}, "run_times": {"relaxation_and_ground_state": ["The learned potential PET-MAD, first guess at the structure, which DFT may not use (13 atoms): 13 s on 4 vCPUs (AMD EPYC).", "r²SCAN single point, 2 runs (13 atoms): 15 s (160 k-points, light settings) and 16 s (45 k-points, spin-polarised) on 4 vCPUs (AMD EPYC).", "r²SCAN single point, 3 runs (13 atoms): from 8 s (160 k-points, spin-polarised, light settings) to 12 s (360 k-points) on 16 vCPUs (AMD EPYC), summing to 29 s.", "r²SCAN relaxation, 2 runs (13 atoms): 17 s (160 k-points, 5 steps) and 22 s (360 k-points, 4 steps) on 16 vCPUs (AMD EPYC).", "r²SCAN single point with band energies (13 atoms, 180 k-points, bands at 160 k-points): 18 s on 16 vCPUs (AMD EPYC).", "Together these used 26 vCPU-minutes."]}}